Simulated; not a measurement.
{"formula": "In7IrVO8", "space_group": "F-43m", "property": "magnetic ground state among collinear orders", "method": {"name": "r²SCAN", "program": "dft", "known_error": "On insulators without a U in our tests, it told rightly whether a magnet has a net moment or is an antiferromagnet in 124 of 135, missed measured ordered moments by 0.4 μB on average, and gave an order to 9 of 22 that really have none. Its competing phases and elements may have used one too. Put on one zero, their energies agreed within 0.13 meV per atom in nine of ten, but about one magnetic run in fifty ended in another state."}, "notes": ["The moments are spins alone, and a site's is that within a sphere whose radius is about 0.4 of its atom's shortest bond.", "The values with spin–orbit coupling rest on a further run, with no atom moved and the spins started along c. All the others leave it out."], "caution": "Some of these results are doubtful; see the notes after them.", "structure": {"cell": {"a": 10.186}, "sites": [["In", "4a", 0, 0, 0], ["In", "24g", 0.5009, 0.25, 0.25], ["Ir", "4c", 0.25, 0.25, 0.25], ["V", "4b", 0.5, 0.5, 0.5], ["O", "16e", 0.6023, 0.6023, 0.6023], ["O", "16e", 0.8801, 0.8801, 0.8801]], "relaxed_in": "r²SCAN", "starting_structure": "a calculated one from the Open Quantum Materials Database"}, "values": {"magnetic_order": "antiferromagnetic", "kind_of_order_is_decided_in_this_method": false, "net_moment_μB_per_formula_unit": 0.0, "site_moments_μB": {"V": [0.73, -0.73]}, "with_spin_orbit": {"sizes_of_spin_moments_μB": {"V": 0.73}}, "without_it_on_the_same_k_points": {"sizes_of_spin_moments_μB": {"V": 0.73}}, "list_of_orders_from_another_structure_or_filling": [{"order": "the ground state's order (spins opposed in 2/3 of the V–V pairs at 7.20 Å)", "energy_meV_per_magnetic_atom": -0.3}, {"order": "parallel spins", "energy_meV_per_magnetic_atom": 0}, {"order": "spins opposed in half of the V–V pairs at 7.20 Å", "energy_meV_per_magnetic_atom": 0.3}]}, "ground_state": {"method": "r²SCAN", "program": "dft", "energy_above_hull_meV_per_atom": 0}, "notes_on_the_results": {"notes": ["By their coarse meshes of k-points, the list's energies can be several meV off.", "The runs in the list of orders had another structure, spin state or filling of the orbitals than the ground state, so their energies don't measure the coupling of its spins.", "The magnetic order is undecided, since the orders that were compared may have ended in different structures or states. The values are for the one that ends lowest. Spins are opposed in 2/3 of the V–V pairs at 7.20 Å and in none at 10.19 Å. The spins form alternating (100) layers, 5.1 Å apart. With its spins parallel, the net moment is 1.00 μB per formula unit, which counts the spin outside the spheres too.", "This is the lowest state found from 18 collinear starts. The list's distances and energies, per V, are from rougher runs with fewer k-points, on one structure close to the final one. With the two compared states relaxed and with the full k-points, this state lies 13.3 meV per V below parallel spins.", "Parallel spins gain 128 meV per V on leaving the crystal's symmetry, under which the electrons share a degenerate level's orbitals equally. That comes from filling some of those orbitals rather than others, together with the distortion, and mostly from the filling if the atoms hardly move. The comparison of the orders allows for it.", "A distortion to a lower symmetry shifts atoms by up to 0.04 Å, which is averaged out in the structure that is given.", "The spins lie far apart for so large a coupling. So the final difference probably comes from a distortion or a state that only one of the orders reached.", "The ground state's band edges weren't searched for again with spin–orbit coupling, so its gap with that may be too wide.", "Without a U, the gap in r²SCAN of a compound with moments on an open d shell can be several times too narrow."]}}